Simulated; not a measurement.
{"formula": "Sc2MgPd3", "space_group": "P-3m1", "property": "plasma frequency and Fermi velocity", "method": {"name": "r²SCAN", "program": "The DFT code and BoltzTraP2 26.3.1", "known_error": "In our tests on 28 metals, its plasma frequencies missed the measured ones by 13% in the median and were mostly too high, most of all in the magnets Fe and FeSn, at 1.7 and 2.6 times the measured."}, "notes": ["BoltzTraP2 interpolated the bands from 2114 irreducible k-points. The sums over the Fermi surface are at 300 K, without spin–orbit coupling. The plasma frequency is Drude's, unscreened. All electrons are taken to have one mean free path λ, which isn't calculated. Correlations that make electrons heavier are left out."], "values": {"plasma_frequency_eV": 5.12, "rms_fermi_velocity_1e5_m_per_s": 5.78, "resistivity_times_mean_free_path_1e-16_ohm_m2": 11.5}, "structure": {"cell": {"a": 4.604, "c": 11.247}, "sites": [["Sc", "1a", 0, 0, 0], ["Sc", "1b", 0, 0, 0.5], ["Sc", "2d", "1/3", "2/3", 0.1744], ["Mg", "2d", "1/3", "2/3", 0.6667], ["Pd", "2c", 0, 0, 0.2497], ["Pd", "2d", "1/3", "2/3", 0.4205], ["Pd", "2d", "1/3", "2/3", 0.9206]], "relaxed_in": "r²SCAN", "starting_structure": "a calculated one from the Alexandria database"}, "ground_state": {"method": "r²SCAN", "program": "dft", "energy_above_hull_meV_per_atom": 0, "magnetic_order": "none"}, "notes_on_the_results": {"notes": ["On their own k-mesh, these sums have 0.52 states per eV and atom at the Fermi level.", "The resistivity times λ is 11.5 × 10⁻¹⁶ Ω m² in the ab plane and 11.6 along c, with a harmonic mean of 11.5."]}, "run_times": {"this_property": ["r²SCAN single point with band energies (12 atoms, 243 k-points, bands at 54 k-points): 12 s on 4 vCPUs (AMD EPYC).", "r²SCAN single point with band energies, 10 runs (12 atoms, 243 k-points): from 8 s (bands at 119 k-points) to 25 s (bands at 320 k-points) on 16 vCPUs, summing to 2.8 min.", "BoltzTraP2, band interpolation and Boltzmann transport, 5 runs (12 atoms): from 5 s (7 bands, 54 irreducible k-points) to 33 s (7 bands, 2,114 irreducible k-points) on 4 vCPUs (AMD EPYC), summing to 62 s.", "Together these used 49 vCPU-minutes."]}}